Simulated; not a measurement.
{"formula": "BaAu2GeSe2S2", "space_group": "C2", "property": "piezoelectric response", "method": {"name": "r²SCAN+rVV10, from the Berry phases and stresses of strained cells, the Born charges and the vibrations at Γ, at 0 K, with the response to a field in r²SCAN", "program": "dft", "known_error": "In our tests of r²SCAN on three crystals like wurtzite, d₃₃ was 2 to 20% from the measured one, and a soft crystal's coefficients, or those whose electrons' and atoms' parts largely cancel, can be much further off."}, "notes": ["The coefficients are the independent ones of one domain, in Voigt's notation, with x along a and y in the plane of a and b. e is for a held strain, and d for a free crystal. Both change sign in the inverted crystal.", "The values leave out spin–orbit coupling."], "caution": "Some of these results are doubtful; see the notes after them.", "values": {"largest_longitudinal_e_C_per_m2": 0.19, "largest_longitudinal_d_pC_per_N": 5.9, "largest_shear_d_pC_per_N": null, "size_of_hydrostatic_d_pC_per_N": 0.3, "largest_longitudinal_g_mV_m_per_N": 46.6, "largest_thickness_coupling_k2_percent": 0.6, "largest_shear_thickness_coupling_k2_percent": 2.4, "largest_clamped_film_e31f_C_per_m2": 0.3, "largest_harvesting_figure_GPa": 0.7, "e_C_per_m2": {"e14": 0.12, "e16": 0.07, "e21": -0.12, "e22": -0.08, "e23": 0.1, "e25": 0.11, "e34": -0.19, "e36": 0.05}, "d_pC_per_N": null, "elastic_constants_GPa": {"C11": 43.5, "C12": 28.5, "C13": 28.4, "C22": 82.7, "C23": 26.6, "C33": 37.2, "C44": 15.0, "C55": 8.1, "C66": 14.2, "C15": 2.0, "C25": -6.6, "C35": 2.9, "C46": -1.8}}, "structure": {"cell": {"a": 11.365, "b": 6.527, "c": 7.835, "beta": 134.06}, "sites": [["Ba", "2a", 0, 0, 0], ["Au", "4c", 0.1785, 0.01, 0.669], ["Ge", "2b", 0, 0.4956, 0.5], ["Se", "4c", 0.1701, 0.7068, 0.8442], ["S", "4c", 0.1604, 0.3089, 0.489]], "relaxed_in": "r²SCAN+rVV10", "starting_structure": "a calculated one from the Open Quantum Materials Database"}, "ground_state": {"method": "r²SCAN+rVV10", "program": "dft", "energy_above_hull_meV_per_atom": 31, "magnetic_order": "none"}, "notes_on_the_results": {"notes": ["Strain coefficients, for a free crystal, as calculated but too unsure to count: d₁₄ = 8.5, d₁₆ = 5.9, d₂₁ = −9.1, d₂₂ = 0.6, d₂₃ = 8.1, d₂₅ = 13.0, d₃₄ = −12.7 and d₃₆ = 2.2 pC/N.", "The longitudinal e is largest in size along (x, y, z) = (−0.39, 0.63, 0.67), at −0.19 C/m². Of that, −0.07 comes from the electrons with the atoms held, and −0.12 from the atoms' shifts, to which the vibration at 34 cm⁻¹ (54% Ba, 26% Au and 14% Se, by kinetic energy) gives −0.09.", "A plate's most nearly longitudinal thickness vibration has a coupling k² of up to 0.6%, with the plate's normal along (x, y, z) = (−0.35, 0.45, 0.82). Along it, the static permittivity with the cell held is 14.1, and the stiffness against stretching is 46 GPa. A shear thickness vibration's k² is up to 2.4%, with the normal along (x, y, z) = (−0.21, 0.00, 0.98). Its motion is along (x, y, z) = (0.00, 1.00, 0.00), with an e of 0.22 C/m² in size and a stiffness at zero field of 15.7 GPa. The static permittivity along that normal is 13.8.", "In a film that its substrate holds in the plane, the transverse coefficient e₃₁,f, which is the charge on its faces for a stretch in the plane, is up to 0.30 C/m² in size, with the film's normal along (x, y, z) = (−0.43, 0.55, 0.72). With that normal, e₃₁,f is +0.30 C/m² for a stretch along (x, y, z) = (−0.17, 0.73, −0.66), against +0.02 for one across that. Of the +0.30, +0.02 comes from the electrons with the atoms held, and +0.28 from the atoms' shifts. The harvesting figure e₃₁,f²/ε is up to 0.70 GPa, with the normal along (x, y, z) = (−0.42, 0.56, 0.72), where the film's relative permittivity is 14.2.", "The strain coefficients d are too unsure to count one by one, since together they would change by more than a quarter with C₁₁, C₂₂, … C₆₆ each 1 GPa stiffer and the vibrations stiffer by their likely error. Most of that change comes from the vibrations, the lowest of which is at 32 cm⁻¹. So stiffened, the largest shear coefficient would be 13.5 pC/N. The largest longitudinal d is less sensitive, and is 5.9 pC/N in size, with the field along (x, y, z) = (−0.56, −0.56, 0.60). A plate's largest voltage coefficient g is less sensitive, and is 46.6 mV m/N in size, with the field along (x, y, z) = (−0.58, −0.58, 0.58). The hydrostatic coefficient, which is the polarisation that an equal pressure on all sides gives, is less sensitive, and is 0.3 pC/N in size. The least principal strain coefficient for a field along the polar axis is too unsure to count as a result, since a small error in the forces would change it by more than a quarter.", "Those oversensitive figures came out as follows: the largest shear coefficient 21.5 pC/N and the least principal strain coefficient −10.3 pC/N.", "The remaining notes are on the crystal's structure and ground state.", "At its size, the gap in r²SCAN+rVV10 is typically 20 to 40% too narrow, by our tests, and can be under half the real one."]}, "run_times": {"this_property": ["r²SCAN+rVV10 finite-difference Γ-point phonons with their ground state (8 atoms, 108 k-points): 2.5 min on 16 vCPUs (Intel Xeon).", "r²SCAN DFPT permittivity and Born charges with their ground state (8 atoms, 108 k-points, further k-points of its own for the field's response): 44 s on 16 vCPUs (Intel Xeon).", "r²SCAN+rVV10 single point with Berry-phase polarisation, 9 runs (8 atoms, 7×7×7 k-mesh): 17 to 53 s each on 16 vCPUs (Intel Xeon), summing to 4.5 min.", "Together these used 2.1 vCPU-hours."]}}